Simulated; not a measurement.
{"formula": "Y2Au5F21", "space_group": "P2/c", "property": "Mössbauer parameters", "of": {"nucleus": "197Au"}, "method": {"name": "r²SCAN", "program": "dft", "known_error": "Those of linear gold(I) were 11 to 38% too small, and those of square-planar gold(III) up to 1.9 mm/s off, most of all where the measured one is near zero."}, "notes": ["Spin–orbit coupling is left out, which can move the gradients at and beside Au. In our tests it moved some heavy elements' by next to nothing, and Bi's in Bi₂Se₃ by over half.", "The remaining notes are on the crystal's structure and ground state.", "In our tests on compounds of Rh, Ir, Pd, Pt or Au with oxygen or a halogen, the gap in r²SCAN was typically 30 to 50% narrower than HSE06's, which may itself be too wide.", "With spin–orbit coupling a gap in r²SCAN is usually too narrow, so it needn't be nearer the real one than the gap without."], "caution": "The crystal's structure or ground state is in some doubt; see the notes after the results.", "structure": {"cell": {"a": 9.006, "b": 7.952, "c": 14.763, "beta": 126.43}, "sites": [["Y", "4g", 0.3137, 0.3296, 0.4983], ["Au", "2e", 0, 0.9738, 0.25], ["Au", "4g", 0.1931, 0.4387, 0.7072], ["Au", "4g", 0.3728, 0.1736, 0.0976], ["F", "2b", 0.5, 0.5, 0], ["F", "4g", 0.0342, 0.46, 0.416], ["F", "4g", 0.101, 0.1983, 0.8619], ["F", "4g", 0.1028, 0.1422, 0.369], ["F", "4g", 0.1939, 0.2953, 0.6018], ["F", "4g", 0.1922, 0.4145, 0.311], ["F", "4g", 0.2437, 0.1636, 0.1628], ["F", "4g", 0.3608, 0.417, 0.1056], ["F", "4g", 0.3789, 0.0681, 0.5913], ["F", "4g", 0.4135, 0.3198, 0.8224], ["F", "4g", 0.4826, 0.1739, 0.4621]], "relaxed_in": "r²SCAN", "starting_structure": "a measured one from the Crystallography Open Database"}, "values": {"sites": {"Au1": {"isomer_shift_mm_per_s": null, "quadrupole_splitting_mm_per_s": -1.78, "Vzz_1e21_V_per_m2": -16.8, "asymmetry": 0.03, "Vzz_axis": "along a"}, "Au2": {"isomer_shift_mm_per_s": null, "quadrupole_splitting_mm_per_s": -2.79, "Vzz_1e21_V_per_m2": -26.2, "asymmetry": 0.13, "Vzz_axis": "at 88° to its shortest bond (to F)"}, "Au3": {"isomer_shift_mm_per_s": null, "quadrupole_splitting_mm_per_s": -2.53, "Vzz_1e21_V_per_m2": -23.6, "asymmetry": 0.27, "Vzz_axis": "at 89° to its shortest bond (to F)"}}}, "ground_state": {"method": "r²SCAN", "program": "dft", "energy_above_hull_meV_per_atom": 0, "magnetic_order": "none"}, "notes_on_the_results": {"notes": ["The parameters are for atoms at rest. Velocities are for the γ ray of 77.3 keV. The splitting has the sign of eQVzz, for the ground level's tabulated quadrupole moment Q of +547 mb (Stone, IAEA, INDC(NDS)-0833, 2021). A site's number counts its element's sites in the structure's order.", "At Au1 the isomer shift comes out as −0.47 mm/s.", "At Au2 the isomer shift comes out as −1.05 mm/s.", "At Au3 the isomer shift comes out as −0.81 mm/s.", "By Löwdin's projections in the DFT code, Au1's d orbitals hold 8.80 electrons, and dxy + dx²−y² − (dxz + dyz)/2 − dz² is −0.90, with z along the axis of Vzz; Au2's d orbitals hold 8.80 electrons, and dxy + dx²−y² − (dxz + dyz)/2 − dz² is −0.93, with z along the axis of Vzz; Au3's d orbitals hold 8.81 electrons, and dxy + dx²−y² − (dxz + dyz)/2 − dz² is −0.91, with z along the axis of Vzz. These counts move charge from anions to cations, so they compare only between sites with like neighbours, and to about 0.03 electron. A positive imbalance makes Vzz more positive, but uneven p orbitals, which aren't counted, often outweigh it.", "The isomer shift is against a source in Pt, from the density at the nucleus by a straight line that is fitted to the measured shifts of 12 sites. It misses those by nearly a fifth of their range, so the shift isn't given as a value.", "The remaining notes are on the crystal's structure and ground state.", "The ground state's band edges weren't searched for again with spin–orbit coupling, so its gap with that may be too wide."]}, "run_times": {"this_property": ["r²SCAN single point with electric field gradients (56 atoms, 48 k-points): 69 s on 4 vCPUs (Intel Xeon).", "r²SCAN single point (56 atoms, 48 k-points): 56 s on 16 vCPUs (AMD EPYC).", "Together these used 20 vCPU-minutes."]}}